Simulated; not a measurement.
{"formula": "SiAs", "space_group": "C2/m", "property": "band gap under pressure", "method": {"name": "r²SCAN+rVV10, from cells of slightly less and more volume with the shape and atoms relaxed, at 0 K", "program": "dft", "known_error": "In our tests of r²SCAN on nine mostly stiff crystals without moments, the gap's dE/d ln V was on average 1.0 eV from the measured one and its dE/dP 7 meV per GPa, though a soft crystal's error per GPa can be many times that."}, "notes": ["Its molecules, chains or layers are only weakly bound to one another, so the modulus, and any slope per GPa, is rough.", "The remaining notes are on the crystal's structure and ground state.", "The gap in r²SCAN+rVV10 is typically 20 to 30% too narrow, by our tests."], "structure": {"cell": {"a": 16.235, "b": 3.67, "c": 9.63, "beta": 107.04}, "sites": [["Si", "4i", 0.0665, 0, 0.0901], ["Si", "4i", 0.2629, 0, 0.7063], ["Si", "4i", 0.368, 0, 0.5853], ["As", "4i", 0.0383, 0, 0.322], ["As", "4i", 0.3342, 0, 0.3282], ["As", "4i", 0.3496, 0, 0.9524]], "relaxed_in": "r²SCAN+rVV10", "starting_structure": "a calculated one from the Open Quantum Materials Database"}, "values": {"gap_slope_with_pressure_meV_per_GPa": -199, "gap_slope_with_log_volume_eV": 4.48, "least_direct_gap_slope_with_log_volume_eV": 4.87, "hydrostatic_bulk_modulus_GPa": 22.5}, "ground_state": {"method": "r²SCAN+rVV10", "program": "dft", "energy_above_hull_meV_per_atom": 0, "band_gap_eV": 1.16, "magnetic_order": "none"}, "notes_on_the_results": {"notes": ["With 2% less and more volume (steps of 0.02 in ln V), and the shape and atoms relaxed, the pressure changes by +0.50 and −0.40 GPa, which is a bulk modulus of 22.5 GPa. Each 1% of volume changes a by 0.70%, b by 0.06% and c by 0.48%, and the angles too.", "The r²SCAN+rVV10 gap changes by −90 meV when squeezed and by +89 meV when stretched, so dE/d ln V is 4.48 eV and dE/dP is −198.7 meV per GPa.", "The least direct gap changes by −100 meV when squeezed and by +94 meV when stretched, so its dE/d ln V is 4.87 eV and its dE/dP is −216.1 meV per GPa."]}, "run_times": {"this_property": ["r²SCAN+rVV10 relaxation in a fixed cell, 9 runs (12 atoms, 144 k-points): from 10 s (3 steps) to 22 s (5 steps) on 16 vCPUs (AMD EPYC), summing to 2.1 min.", "r²SCAN+rVV10 single point with band energies, 3 runs (12 atoms): from 6 s (60 k-points, bands at 63 k-points) to 7 s (36 k-points, bands at 40 k-points) on 16 vCPUs (AMD EPYC), summing to 19 s.", "Together these used 39 vCPU-minutes."]}}